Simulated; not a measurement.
{"formula": "Ti4TaCo", "space_group": "Cmmm", "property": "magnetic ground state among collinear orders", "method": {"name": "r²SCAN", "program": "dft", "known_error": "On metals of V to Ni other than oxides and halides in our tests, it told rightly whether a magnet has a net moment or is an antiferromagnet in 82 of 96, made strong magnets' net moments 14% too large on average, and gave moments to 13 of 22 that have no magnetic order. Its competing phases and elements may have used any of our builds. Put on one zero, their energies agreed within 0.13 meV per atom in nine of ten, but about one magnetic run in fifty ended in another state."}, "notes": ["The moments are spins alone, and a site's is that within a sphere whose radius is about 0.4 of its atom's shortest bond.", "A label such as Ti1 counts that element's sites, in the structure's order.", "The values with spin–orbit coupling rest on a further run, with no atom moved and the spins started along c. All the others leave it out.", "Moments that are too large can reverse the polarisation's sign, as they do in iron.", "r²SCAN puts the magnetic metals Cr, Fe and Co too low in energy beside many of their compounds, so one that has been made can seem unstable, most of all where that element is among its competing phases.", "In our tests r²SCAN made most magnetic metals' net moments too large, a few by over half. A weak moment can be several times too large, and even a large one may not be real."], "caution": "Some of these results are doubtful; see the notes after them.", "values": {"magnetic_order": "ferromagnetic", "kind_of_order_is_decided_in_this_method": true, "net_moment_μB_per_formula_unit": 1.25, "magnetisation_T": 0.15, "site_moments_μB": {"Ti1": -0.14, "Ta": 0.2, "Co": 1.46}, "spin_polarisation_at_fermi_level_percent": -3, "with_spin_orbit": {"sizes_of_spin_moments_μB": {"Ta": 0.2, "Co": 1.46}, "net_spin_moment_μB_per_formula_unit": 1.24}, "without_it_on_the_same_k_points": {"sizes_of_spin_moments_μB": {"Ta": 0.21, "Co": 1.46}, "net_spin_moment_μB_per_formula_unit": 1.27}, "list_of_orders": [{"order": "parallel spins", "energy_meV_per_magnetic_atom": 0}, {"order": "spins opposed in none of the Co–Co pairs at 3.03 Å, none at 4.57 Å and all at 7.34 Å", "energy_meV_per_magnetic_atom": 9.4}, {"order": "spins opposed in half of the Co–Co pairs at 3.03 Å, none at 4.57 Å and none at 7.34 Å", "energy_meV_per_magnetic_atom": 24}, {"order": "spins opposed in all of the Co–Co pairs at 3.03 Å, none at 4.57 Å and none at 7.34 Å", "energy_meV_per_magnetic_atom": 52}]}, "structure": {"cell": {"a": 4.573, "b": 13.939, "c": 3.027}, "sites": [["Ti", "4i", 0, 0.3566, 0], ["Ti", "4j", 0, 0.1801, 0.5], ["Ta", "2a", 0, 0, 0], ["Co", "2c", 0.5, 0, 0.5]], "relaxed_in": "r²SCAN", "starting_structure": "a calculated one from the Alexandria database"}, "ground_state": {"method": "r²SCAN", "program": "dft", "energy_above_hull_meV_per_atom": 94}, "notes_on_the_results": {"notes": ["By their coarse meshes of k-points, the list's energies can be several meV off.", "The polarisation is averaged over about 0.1 eV, and is negative since it favours the minority spin.", "This is the lowest state found from nine collinear starts. The list's distances and energies, per Co, are from rougher runs with fewer k-points, on the structure relaxed from parallel spins. With the two compared states relaxed and with the full k-points, the best other state lies 9.5 meV per Co higher. The list leaves out further states, from +54 up."]}}